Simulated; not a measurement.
{"formula": "Rb6MgBr8", "space_group": "Fm-3m", "property": "effective masses", "method": {"name": "r²SCAN+rVV10 without spin–orbit coupling or phonons, as the bare bands' conductivity masses, averaged over each edge's carriers at 300 K", "program": "The DFT code and BoltzTraP2 26.3.1", "known_error": "We have no test on bands as narrow as its holes', whose masses depend strongly on the functional, and whose real carriers often hop as small polarons, while in our tests the electrons' masses of 12 semiconductors were 8% off HSE06's."}, "notes": ["The distance to the next band is the least at one k-point, among the states within 0.1 eV of the edge.", "Spin–orbit coupling splits a degenerate valence top, and in our tests on nine cubic crystals made the holes' density-of-states mass 1.8 times lighter.", "The remaining notes are on the crystal's structure and ground state.", "The gap of a halide in r²SCAN+rVV10 is typically 25 to 35% too narrow, by our tests."], "structure": {"cell": {"a": 13.46}, "sites": [["Rb", "24d", 0, 0.25, 0.25], ["Mg", "4a", 0, 0, 0], ["Br", "8c", 0.25, 0.25, 0.25], ["Br", "24e", 0.2033, 0, 0]], "relaxed_in": "r²SCAN+rVV10", "starting_structure": "a calculated one, made by putting other elements into a structure from the Materials Project or the Crystallography Open Database and relaxing it with the learned potential PET-OMat"}, "values": {"electron_mass_mₑ": 0.44, "electron_density_of_states_mass_mₑ": 0.44, "effective_density_of_conduction_states_at_300_K_per_cm3": 7.2e+18, "conduction_bottom_at": "Γ", "distance_to_the_next_conduction_band_eV": 1.6, "hole_mass_mₑ": 4.5, "hole_density_of_states_mass_mₑ": 12, "effective_density_of_valence_states_at_300_K_per_cm3": 1.1e+21, "valence_top_at": "X", "distance_to_the_next_valence_band_eV": 0.0}, "ground_state": {"method": "r²SCAN+rVV10", "program": "dft", "energy_above_hull_meV_per_atom": 37, "magnetic_order": "none"}, "notes_on_the_results": {"notes": ["Two bands meet at the valence top, to within 5 meV."]}, "run_times": {"this_property": ["r²SCAN+rVV10 single point with band energies, 2 runs (15 atoms, 16 k-points): 10 s (bands at 1 k-point) and 17 s (bands at 10 k-points) on 4 vCPUs (Intel Xeon).", "r²SCAN+rVV10 single point with band energies, 4 runs (15 atoms, 16 k-points): from 7 s (bands at 73 k-points) to 74 s (bands at 320 k-points) on 16 vCPUs, summing to 2.5 min.", "BoltzTraP2, band interpolation and Boltzmann transport (15 atoms, 15 bands, 109 irreducible k-points): 5 s on 4 vCPUs (Intel Xeon).", "Together these used 41 vCPU-minutes."]}}